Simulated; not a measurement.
{"material": "Al₀.₀₆₂₅Ga₀.₉₃₇₅N/Al₀.₁₈₇₅Ga₀.₈₁₂₅N on GaN(0001)", "family": "junctions of wurtzite nitrides and oxides", "design": {"substrate": "GaN", "face": "0001", "first": "Al0.0625Ga0.9375N", "second": "Al0.1875Ga0.8125N"}, "junction": "Al₀.₀₆₂₅Ga₀.₉₃₇₅N/Al₀.₁₈₇₅Ga₀.₈₁₂₅N on GaN(0001)", "substrate": "GaN", "face": "0001", "method": "VASP. Each layer is strained to the substrate's lattice and relaxed in r²SCAN+rVV10. Its band edges are HSE06's, plus the shift that spin–orbit coupling gives the valence edge in r²SCAN. A superlattice of the two, relaxed in r²SCAN, lines them up. An alloy's conduction edge is the centre of its lowest unfolded valley.", "check_against_measurements": {"summary": "Against ten measured wurtzite junctions, all with GaN or ZnO as one side, changes in the barrier for holes were worse than predicting none. That comes from ScAlN on GaN, which missed a second-hand value (Jin et al., 2020, as quoted by Lonergan et al., 2026) by 0.79 eV. Our DFT code gives the same barrier within 0.01, and the cause is unchecked. Scandium was left out of these rules after that was seen. The other nine missed by 0.07 on average, where their measured barriers average only 0.11 and none is over 0.25, so they miss the bar too. Of four barriers for electrons, two came out at about half the measured value, and one at over twice it. Larger barriers are unchecked, and the gaps weren't scored.", "properties": {"barrier for electrons": {"bar": "missed, with only four measured junctions against the six needed, which were 0.18 eV off on barriers that average 0.33", "least_change_taken_as_resolved": "0.35 eV"}, "barrier for holes": {"bar": "missed, with an error in a change of 0.25 eV, or 0.09 without one junction with scandium, where predicting no change has 0.17 and the bar is half of that", "least_change_taken_as_resolved": "0.35 eV"}}, "failed": {"barrier for holes, counting one junction with scandium, which was then left out of the family": "an error in a change of 0.25 eV, against a bar of 0.09 and 0.17 for predicting no change"}}, "limits": "The atoms are at rest and the interfaces abrupt. Each layer is taken as coherent and uniform, whether or not it could be grown so. This method's gaps are mostly too small, by up to about 0.3 eV in cubic III–V compounds, 0.5 in cubic II–VI ones and 0.9 in ZnO, so it can close a narrow gap that is really open. On this polar face the layers' polarisation gives them fields. The barriers are the steps at the interfaces, without those. An alloy's small cell can split its top valence bands without any strain, which lifts its valence edge. The small cell also mixes the valleys, so the conduction edge can lie 0.3 eV above the cell's lowest level, and is then uncertain by about 0.1. The line-up is the mean over two cuts of the alloy's cell, of which the first is shown.", "definition": "A barrier is the step in energy that a carrier meets in passing from the first layer into the second, as the mean of the superlattice's two interfaces. For electrons it is the second layer's conduction edge less the first's, and for holes the first layer's valence edge less the second's.", "barriers_eV": {"HSE06": {"electrons": 0.13, "holes": 0.096}, "HSE06 with spin–orbit coupling": {"electrons": 0.13, "holes": 0.095}}, "alignment_as_calculated": "of type I, with both carriers in the first layer, though its smaller barrier is near enough to zero for the method's error to change the type", "fields_along_0001_in_the_superlattices_layers_MV_per_cm": [-0.5, 0.4], "first_layer": {"material": "Al0.0625Ga0.9375N", "cell": "one special quasirandom structure of 32 atoms", "unstrained_a_by_Vegards_law_A": 3.177, "mean_strain_in_plane_percent": 0.16, "strain_along_growth_axis_percent": -0.05, "mean_tensile_stress_in_plane_GPa": 0.8, "mean_bond_lengths_A": {"Al–N": 1.897, "Ga–N": 1.948}, "band_gap_eV": {"HSE06": 3.349, "HSE06 with spin–orbit coupling": 3.346}, "HSE06_valleys_above_conduction_edge_eV": {"Γ": [0.0], "U": [2.1, 2.1, 2.1], "K": [2.98], "M": [3.01, 3.01, 3.01]}, "r2SCAN_splitting_of_top_two_valence_bands_by_strain_and_the_cells_low_symmetry_eV": 0.004, "structure_before_relaxing": {"cell_A": [[6.364, 0.0, 0.0], [-3.182, 5.511, 0.0], [0.0, 0.0, 10.326]], "symbols": ["Al", "N", "Ga", "N", "Ga", "N", "Ga", "N", "Ga", "N", "Ga", "N", "Ga", "N", "Ga", "N", "Ga", "N", "Ga", "N", "Ga", "N", "Ga", "N", "Ga", "N", "Ga", "N", "Ga", "N", "Ga", "N"], "positions_A": [[0.0, 1.837, 1.291], [0.0, 1.837, 3.227], [1.591, 0.919, 3.872], [1.591, 0.919, 0.645], [0.0, 1.837, 6.454], [0.0, 1.837, 8.39], [1.591, 0.919, 9.035], [1.591, 0.919, 5.809], [-1.591, 4.593, 1.291], [-1.591, 4.593, 3.227], [0.0, 3.674, 3.872], [0.0, 3.674, 0.645], [-1.591, 4.593, 6.454], [-1.591, 4.593, 8.39], [0.0, 3.674, 9.035], [0.0, 3.674, 5.809], [3.182, 1.837, 1.291], [3.182, 1.837, 3.227], [4.773, 0.919, 3.872], [4.773, 0.919, 0.645], [3.182, 1.837, 6.454], [3.182, 1.837, 8.39], [4.773, 0.919, 9.035], [4.773, 0.919, 5.809], [1.591, 4.593, 1.291], [1.591, 4.593, 3.227], [3.182, 3.674, 3.872], [3.182, 3.674, 0.645], [1.591, 4.593, 6.454], [1.591, 4.593, 8.39], [3.182, 3.674, 9.035], [3.182, 3.674, 5.809]]}, "structure_after_relaxing": {"cell_A": [[6.364, 0.0, 0.0], [-3.182, 5.511, 0.0], [0.0, 0.0, 10.33]], "symbols": ["Al", "N", "Ga", "N", "Ga", "N", "Ga", "N", "Ga", "N", "Ga", "N", "Ga", "N", "Ga", "N", "Ga", "N", "Ga", "N", "Ga", "N", "Ga", "N", "Ga", "N", "Ga", "N", "Ga", "N", "Ga", "N"], "positions_A": [[-0.0, 1.837, 1.282], [-0.0, 1.837, 3.179], [1.585, 0.922, 3.859], [1.556, 0.939, 0.671], [0.0, 1.837, 6.452], [-0.0, 1.837, 8.399], [1.588, 0.92, 9.043], [1.589, 0.92, 5.811], [-1.59, 4.594, 1.284], [-1.591, 4.593, 3.234], [-0.0, 3.667, 3.859], [0.0, 3.634, 0.671], [-1.589, 4.594, 6.45], [-1.588, 4.594, 8.404], [-0.0, 3.671, 9.043], [-0.0, 3.672, 5.811], [3.182, 1.836, 1.284], [3.182, 1.837, 3.234], [4.779, 0.922, 3.859], [4.808, 0.939, 0.671], [3.182, 1.835, 6.45], [3.182, 1.834, 8.404], [4.776, 0.92, 9.043], [4.775, 0.92, 5.811], [1.59, 4.594, 1.284], [1.591, 4.593, 3.234], [3.182, 3.674, 3.868], [3.182, 3.674, 0.65], [1.589, 4.594, 6.45], [1.588, 4.594, 8.404], [3.182, 3.674, 9.033], [3.182, 3.674, 5.82]]}}, "second_layer": {"material": "Al0.1875Ga0.8125N", "cell": "one special quasirandom structure of 32 atoms", "unstrained_a_by_Vegards_law_A": 3.167, "mean_strain_in_plane_percent": 0.47, "strain_along_growth_axis_percent": -0.15, "mean_tensile_stress_in_plane_GPa": 2.3, "mean_bond_lengths_A": {"Al–N": 1.901, "Ga–N": 1.951}, "band_gap_eV": {"HSE06": 3.575, "HSE06 with spin–orbit coupling": 3.572}, "HSE06_valleys_above_conduction_edge_eV": {"Γ": [0.0], "U": [1.95, 1.97, 1.95], "K": [2.77], "M": [2.78, 2.81, 2.78]}, "r2SCAN_splitting_of_top_two_valence_bands_by_strain_and_the_cells_low_symmetry_eV": 0.005, "structure_before_relaxing": {"cell_A": [[6.364, 0.0, 0.0], [-3.182, 5.511, 0.0], [0.0, 0.0, 10.255]], "symbols": ["Al", "N", "Ga", "N", "Ga", "N", "Ga", "N", "Ga", "N", "Ga", "N", "Ga", "N", "Ga", "N", "Al", "N", "Ga", "N", "Ga", "N", "Ga", "N", "Ga", "N", "Al", "N", "Ga", "N", "Ga", "N"], "positions_A": [[0.0, 1.837, 1.282], [0.0, 1.837, 3.205], [1.591, 0.919, 3.846], [1.591, 0.919, 0.641], [0.0, 1.837, 6.409], [0.0, 1.837, 8.332], [1.591, 0.919, 8.973], [1.591, 0.919, 5.768], [-1.591, 4.593, 1.282], [-1.591, 4.593, 3.205], [0.0, 3.674, 3.846], [0.0, 3.674, 0.641], [-1.591, 4.593, 6.409], [-1.591, 4.593, 8.332], [0.0, 3.674, 8.973], [0.0, 3.674, 5.768], [3.182, 1.837, 1.282], [3.182, 1.837, 3.205], [4.773, 0.919, 3.846], [4.773, 0.919, 0.641], [3.182, 1.837, 6.409], [3.182, 1.837, 8.332], [4.773, 0.919, 8.973], [4.773, 0.919, 5.768], [1.591, 4.593, 1.282], [1.591, 4.593, 3.205], [3.182, 3.674, 3.846], [3.182, 3.674, 0.641], [1.591, 4.593, 6.409], [1.591, 4.593, 8.332], [3.182, 3.674, 8.973], [3.182, 3.674, 5.768]]}, "structure_after_relaxing": {"cell_A": [[6.364, 0.0, 0.0], [-3.182, 5.511, 0.0], [0.0, 0.0, 10.269]], "symbols": ["Al", "N", "Ga", "N", "Ga", "N", "Ga", "N", "Ga", "N", "Ga", "N", "Ga", "N", "Ga", "N", "Al", "N", "Ga", "N", "Ga", "N", "Ga", "N", "Ga", "N", "Al", "N", "Ga", "N", "Ga", "N"], "positions_A": [[-0.0, 1.835, 1.272], [-0.0, 1.837, 3.161], [1.592, 0.925, 3.822], [1.594, 0.958, 0.695], [0.0, 1.835, 6.41], [-0.0, 1.834, 8.36], [1.593, 0.921, 8.998], [1.591, 0.921, 5.773], [-1.593, 4.591, 1.283], [-1.626, 4.573, 3.236], [-0.0, 3.668, 3.833], [0.0, 3.636, 0.672], [-1.598, 4.591, 6.399], [-1.593, 4.596, 8.357], [-0.0, 3.674, 8.986], [0.0, 3.672, 5.783], [3.182, 1.838, 1.283], [3.182, 1.879, 3.182], [4.772, 0.925, 3.822], [4.77, 0.958, 0.695], [3.182, 1.842, 6.401], [3.182, 1.837, 8.351], [4.771, 0.921, 8.998], [4.773, 0.921, 5.773], [1.593, 4.591, 1.283], [1.626, 4.573, 3.236], [3.182, 3.668, 3.828], [3.182, 3.633, 0.667], [1.598, 4.591, 6.399], [1.593, 4.596, 8.357], [3.182, 3.672, 8.988], [3.182, 3.671, 5.726]]}}, "superlattice_before_relaxing": {"cell_A": [[6.364, 0.0, 0.0], [-3.182, 5.511, 0.0], [0.0, 0.0, 30.899]], "symbols": ["Al", "N", "Ga", "N", "Ga", "N", "Ga", "N", "Ga", "N", "Ga", "N", "Ga", "N", "Ga", "N", "Ga", "N", "Ga", "N", "Ga", "N", "Ga", "N", "Ga", "N", "Ga", "N", "Ga", "N", "Ga", "N", "Al", "N", "Ga", "N", "Ga", "N", "Ga", "N", "Ga", "N", "Ga", "N", "Ga", "N", "Ga", "N", "Al", "N", "Ga", "N", "Ga", "N", "Ga", "N", "Ga", "N", "Ga", "N", "Ga", "N", "Ga", "N", "Al", "N", "Ga", "N", "Ga", "N", "Ga", "N", "Ga", "N", "Al", "N", "Ga", "N", "Ga", "N", "Al", "N", "Ga", "N", "Ga", "N", "Ga", "N", "Al", "N", "Ga", "N", "Ga", "N", "Al", "N"], "positions_A": [[-0.0, 1.837, 1.282], [-0.0, 1.837, 3.179], [1.585, 0.922, 3.859], [1.556, 0.939, 0.671], [0.0, 1.837, 6.452], [-0.0, 1.837, 8.399], [1.588, 0.92, 9.043], [1.589, 0.92, 5.811], [-1.59, 4.594, 1.284], [-1.591, 4.593, 3.234], [-0.0, 3.667, 3.859], [-0.0, 3.634, 0.671], [-1.589, 4.594, 6.45], [-1.588, 4.594, 8.404], [-0.0, 3.671, 9.043], [-0.0, 3.672, 5.811], [3.182, 1.836, 1.284], [3.182, 1.837, 3.234], [4.779, 0.922, 3.859], [4.808, 0.939, 0.671], [3.182, 1.835, 6.45], [3.182, 1.834, 8.404], [4.776, 0.92, 9.043], [4.775, 0.92, 5.811], [1.59, 4.594, 1.284], [1.591, 4.593, 3.234], [3.182, 3.674, 3.868], [3.182, 3.674, 0.65], [1.589, 4.594, 6.45], [1.588, 4.594, 8.404], [3.182, 3.674, 9.033], [3.182, 3.674, 5.82], [-0.0, 1.837, 11.612], [-0.0, 1.837, 13.509], [1.585, 0.922, 14.189], [1.556, 0.939, 11.001], [-1.59, 4.594, 11.615], [-1.591, 4.593, 13.565], [-0.0, 3.667, 14.189], [-0.0, 3.634, 11.001], [3.182, 1.836, 11.615], [3.182, 1.837, 13.565], [4.779, 0.922, 14.189], [4.808, 0.939, 11.001], [1.59, 4.594, 11.615], [1.591, 4.593, 13.565], [3.182, 3.674, 14.199], [3.182, 3.674, 10.98], [-0.0, 1.835, 16.767], [-0.0, 1.837, 18.657], [1.592, 0.925, 19.317], [1.594, 0.958, 16.19], [0.0, 1.835, 21.906], [-0.0, 1.834, 23.856], [1.593, 0.921, 24.493], [1.591, 0.921, 21.269], [-1.593, 4.591, 16.779], [-1.626, 4.573, 18.732], [-0.0, 3.668, 19.328], [0.0, 3.636, 16.168], [-1.598, 4.591, 21.895], [-1.593, 4.596, 23.853], [-0.0, 3.674, 24.481], [-0.0, 3.672, 21.279], [3.182, 1.838, 16.778], [3.182, 1.879, 18.677], [4.772, 0.925, 19.317], [4.77, 0.958, 16.19], [3.182, 1.842, 21.896], [3.182, 1.837, 23.847], [4.771, 0.921, 24.493], [4.773, 0.921, 21.269], [1.593, 4.591, 16.779], [1.626, 4.573, 18.732], [3.182, 3.668, 19.324], [3.182, 3.633, 16.163], [1.598, 4.591, 21.895], [1.593, 4.596, 23.853], [3.182, 3.672, 24.484], [3.182, 3.671, 21.222], [-0.0, 1.835, 27.036], [-0.0, 1.837, 28.926], [1.592, 0.925, 29.586], [1.594, 0.958, 26.459], [-1.593, 4.591, 27.048], [-1.626, 4.573, 29.0], [-0.0, 3.668, 29.597], [0.0, 3.636, 26.436], [3.182, 1.838, 27.047], [3.182, 1.879, 28.946], [4.772, 0.925, 29.586], [4.77, 0.958, 26.459], [1.593, 4.591, 27.048], [1.626, 4.573, 29.0], [3.182, 3.668, 29.592], [3.182, 3.633, 26.432]]}, "superlattice_after_relaxing": {"cell_A": [[6.364, 0.0, 0.0], [-3.182, 5.511, 0.0], [0.0, 0.0, 30.899]], "symbols": ["Al", "N", "Ga", "N", "Ga", "N", "Ga", "N", "Ga", "N", "Ga", "N", "Ga", "N", "Ga", "N", "Ga", "N", "Ga", "N", "Ga", "N", "Ga", "N", "Ga", "N", "Ga", "N", "Ga", "N", "Ga", "N", "Al", "N", "Ga", "N", "Ga", "N", "Ga", "N", "Ga", "N", "Ga", "N", "Ga", "N", "Ga", "N", "Al", "N", "Ga", "N", "Ga", "N", "Ga", "N", "Ga", "N", "Ga", "N", "Ga", "N", "Ga", "N", "Al", "N", "Ga", "N", "Ga", "N", "Ga", "N", "Ga", "N", "Al", "N", "Ga", "N", "Ga", "N", "Al", "N", "Ga", "N", "Ga", "N", "Ga", "N", "Al", "N", "Ga", "N", "Ga", "N", "Al", "N"], "positions_A": [[0.0, 1.836, 1.279], [0.0, 1.836, 3.175], [1.585, 0.921, 3.85], [1.555, 0.941, 0.664], [0.0, 1.837, 6.447], [0.0, 1.838, 8.4], [1.588, 0.92, 9.048], [1.589, 0.919, 5.807], [-1.597, 4.589, 1.267], [-1.594, 4.591, 3.222], [0.0, 3.667, 3.848], [-0.0, 3.629, 0.67], [-1.589, 4.594, 6.448], [-1.588, 4.595, 8.407], [0.0, 3.672, 9.05], [0.0, 3.672, 5.805], [3.182, 1.841, 1.273], [3.182, 1.839, 3.226], [4.779, 0.921, 3.85], [4.809, 0.941, 0.664], [3.182, 1.835, 6.447], [3.182, 1.834, 8.408], [4.776, 0.92, 9.048], [4.775, 0.919, 5.807], [1.597, 4.589, 1.267], [1.594, 4.591, 3.222], [3.182, 3.674, 3.863], [3.182, 3.669, 0.595], [1.589, 4.594, 6.448], [1.588, 4.595, 8.407], [3.182, 3.675, 9.038], [3.182, 3.674, 5.818], [0.0, 1.837, 11.621], [0.0, 1.836, 13.52], [1.585, 0.926, 14.209], [1.555, 0.94, 11.009], [-1.59, 4.596, 11.628], [-1.59, 4.597, 13.583], [0.0, 3.665, 14.202], [0.0, 3.635, 11.013], [3.182, 1.835, 11.623], [3.182, 1.835, 13.574], [4.779, 0.926, 14.209], [4.809, 0.94, 11.009], [1.59, 4.596, 11.628], [1.59, 4.597, 13.583], [3.182, 3.672, 14.207], [3.182, 3.676, 10.991], [-0.0, 1.835, 16.761], [-0.0, 1.837, 18.649], [1.592, 0.925, 19.309], [1.59, 0.96, 16.177], [-0.0, 1.835, 21.903], [-0.0, 1.834, 23.856], [1.593, 0.921, 24.498], [1.591, 0.921, 21.262], [-1.593, 4.592, 16.77], [-1.626, 4.573, 18.723], [-0.0, 3.668, 19.32], [-0.0, 3.633, 16.158], [-1.598, 4.591, 21.889], [-1.594, 4.595, 23.851], [-0.0, 3.674, 24.485], [-0.0, 3.672, 21.272], [3.182, 1.838, 16.765], [3.182, 1.879, 18.665], [4.772, 0.925, 19.309], [4.774, 0.96, 16.177], [3.182, 1.842, 21.891], [3.182, 1.837, 23.846], [4.77, 0.921, 24.498], [4.773, 0.921, 21.262], [1.593, 4.592, 16.77], [1.626, 4.573, 18.723], [3.182, 3.667, 19.315], [3.182, 3.633, 16.155], [1.598, 4.591, 21.889], [1.594, 4.595, 23.851], [3.182, 3.672, 24.489], [3.182, 3.671, 21.214], [-0.0, 1.835, 27.041], [-0.0, 1.836, 28.929], [1.588, 0.927, 29.604], [1.594, 0.958, 26.465], [-1.592, 4.592, 27.06], [-1.624, 4.573, 29.015], [0.0, 3.663, 29.613], [-0.0, 3.636, 26.442], [3.182, 1.837, 27.056], [3.182, 1.876, 28.957], [4.775, 0.927, 29.604], [4.77, 0.958, 26.465], [1.592, 4.592, 27.06], [1.624, 4.573, 29.015], [3.182, 3.666, 29.601], [3.182, 3.632, 26.441]]}, "run_times": ["r²SCAN+rVV10 relaxation of a strained layer in VASP, 2 runs (32 atoms): 1,335 to 2,095 s each on 16 vCPUs (Intel Xeon).", "r²SCAN and HSE06 levels of a strained layer in VASP, 2 runs (32 atoms): 1,889 to 3,605 s each on 16 vCPUs (AMD EPYC).", "r²SCAN levels of a strained layer, without and with spin–orbit coupling, in VASP, 2 runs (32 atoms): 864 to 968 s each on 16 vCPUs (Intel Xeon).", "r²SCAN relaxation of the superlattice in VASP, 2 runs (96 atoms): 1,056 to 1,381 s each on 60 vCPUs (AMD EPYC)."]}